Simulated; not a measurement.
{"title": "SiCl₂* → SiCl* + Cl*, bridging the two atoms of one dimer (Ge and Ge) on Si(001)-2×1, with its top layer of Ge", "sort": "decomposition of an adsorbed fragment", "process": "epitaxy on Si from the vapour, or its doping, pretreatment or contamination", "equation": "SiCl₂* → SiCl* + Cl*", "surface": "Si(001)-2×1, with its top layer of Ge: rows of dimers, eight to a cell. It is clean but for the reacting site. The site is the two atoms of one dimer (Ge and Ge), which the group bridges. In the equation, * marks a group on the surface.", "series": [{"series": "decomposition of an adsorbed fragment, as the reaction changes (crystal: Si; face: (001)-2×1; cover of the other sites: none; top layers: with its top layer of Ge; bridging the two atoms of one dimer (Ge and Ge))", "what_changes": "the reaction", "here": "SiCl₂* → SiCl* + Cl*"}, {"series": "decomposition of an adsorbed fragment, as the top layers change (reaction: SiCl₂* → SiCl* + Cl*; crystal: Si; face: (001)-2×1; cover of the other sites: none; site: the two atoms of one dimer, bridged)", "what_changes": "the top layers", "here": "with its top layer of Ge, bridging the two atoms of one dimer (Ge and Ge)"}, {"series": "decomposition of an adsorbed fragment, as the site changes (reaction: SiCl₂* → SiCl* + Cl*; crystal: Si; face: (001)-2×1; cover of the other sites: none; top layers: with its top layer of Ge)", "what_changes": "the site", "here": "bridging the two atoms of one dimer (Ge and Ge)"}], "method": {"slab": "The slab has 7 atomic layers, and was built at the bulk's r²SCAN+rVV10 lattice constants. Its lowest two layers are held, as is the underside's ending of H. The top's reconstruction and cover were chosen, and weren't tested against others. For this record DFT relaxed all but the 64 held atoms of the slab's 147 (Ge₁₆Si₉₇H₃₂Cl₂), in a periodic cell of 15.37 by 15.37 Å at 90° (2.36 nm²) that is 25 Å high.", "dft": "Plane-wave PAW DFT in our DFT code, with a cutoff of 510 eV (around which the plane waves fade out), the single k-point (0.25, 0.25), Gaussian smearing of 0.02 eV and a dipole correction. Structures were converged on r²SCAN+rVV10's own forces, to 0.03 eV/Å unless a doubt says otherwise, by our optimiser, in which a learned potential only chooses the next point. Each energy is then a single point with a search for lower electronic states, magnetic ones included. The values in HSE06-D3(BJ), rev-vdW-DF2 and RPBE are such single points on r²SCAN+rVV10's structures, and not those methods' own minima or saddles. RPBE has no dispersion term, so can put a state that dispersion binds, as it does a large adsorbed molecule, far too high.", "search": "Paths were searched with the potential PET-MAD (PET-MAD-S 1.6, learned from r²SCAN without spin), with D3(BJ) added. From 4 choices of reacting atoms it relaxed 103 poses with the bonds half made, tried to climb from 10 of them to saddles, and drove the bonds from 10 other starts, and found 11 paths, repeats included. 3 of the lowest paths were then tried in DFT. The record gives one that runs downhill from the gas if there is one, and otherwise the lowest, preferring those without side reactions. Each saddle has a negative curvature in DFT, and was followed down on both sides. A lower path, or another reaction altogether, may exist.", "zero_point_terms": "They are harmonic, from the vibrations of 9 atoms at and around the reacting bonds, with all the others held. Each is for r²SCAN+rVV10's own states, and needn't suit a method whose value is between others.", "warnings": "The optimiser's points go through the program's interface for dynamics, which can warn of a trajectory's energy whenever the search jumps to an unrelated structure. A real change of electronic state at a given structure shows against its single point, and is then listed as a doubt."}, "known_errors": ["This sort of step missed our check against measurements. Against a barrier that we estimated from the measured lifetime of SiH₃ on Si(001) and an assumed prefactor, with zero-point terms added and the lowest of our mechanisms, r²SCAN+rVV10 was 0.34 eV too low (36% of its size). On the same structures the error was 0.34 eV (37%) in HSE06-D3(BJ), 0.53 eV (56%) in rev-vdW-DF2, 0.40 eV (43%) in RPBE.", "In 94 random steps of this kind, a second search with two to four times the tries found a path more than 0.1 eV lower, or one with no barrier, in 6, where barriers averaged 1.0 eV. Six slower ones hadn't ended, and neither search can find a mechanism that wasn't among its routes.", "On our structures, mostly of non-metals, VASP's single points repeated 133 of r²SCAN+rVV10's barriers to 0.008 eV on average (1% of their mean size), and 159 reaction energies to 0.012 eV (1%). A finer k-mesh moved such values by under 0.01 eV on average (under 1%), and by 0.17 eV at most.", "Energies are electronic ones, extrapolated to no smearing, with no zero-point, thermal or entropy terms and no spin–orbit coupling. They hold for this slab and coverage, and the slab's size wasn't varied for this case."], "reacting_bonds": {"site_and_mechanism": "the group's Cl moves to a surface Ge atom that is two bonds from its site", "bonds_to_form": ["Cl147–Ge8"], "bonds_to_break": ["Si145–Cl147"]}, "outcome": "One saddle was found on the path.", "values": [{"quantity": "barrier", "definition": "The energy of the saddle less that of the surface before the step.", "eV": {"r²SCAN+rVV10": 0.9, "HSE06-D3(BJ)": 0.93, "rev-vdW-DF2": 0.7, "RPBE": 0.78}, "agreement": "The slab's 3 methods with dispersion span 0.23 eV, or 26% of r²SCAN+rVV10's value.", "zero_point_term_to_add_eV": {"r²SCAN+rVV10": -0.02}}, {"quantity": "reverse barrier", "definition": "The energy of the saddle less that of the path's end.", "eV": {"r²SCAN+rVV10": 0.46, "HSE06-D3(BJ)": 0.47, "rev-vdW-DF2": 0.43, "RPBE": 0.37}, "agreement": "The slab's 3 methods with dispersion span 0.04 eV, or 9% of r²SCAN+rVV10's value.", "zero_point_term_to_add_eV": {"r²SCAN+rVV10": -0.01}}, {"quantity": "reaction energy", "definition": "The energy of the path's end less that of the surface before the step. It's negative where the step releases energy. The product is the minimum in which this path ends, and may not be the lowest.", "eV": {"r²SCAN+rVV10": 0.44, "HSE06-D3(BJ)": 0.45, "rev-vdW-DF2": 0.28, "RPBE": 0.41}, "agreement": "The slab's 3 methods with dispersion agree on the sign, and span 0.17 eV, or 39% of r²SCAN+rVV10's value. RPBE, without dispersion, has the same sign as r²SCAN+rVV10.", "zero_point_term_to_add_eV": {"r²SCAN+rVV10": -0.01}}], "rate_constants": {"about": "log₁₀ of rates in s⁻¹ over one saddle at one site, by harmonic transition-state theory. Each takes its method's energies, and r²SCAN+rVV10's quantum vibrations of the atoms that the zero-point terms cover, with those under 50 cm⁻¹ raised to that. The spread is that of the methods with dispersion. It isn't the whole error, since tunnelling, other paths, anharmonic motion and the other atoms' entropy are left out. None is given where a barrier is too low for the theory, or from a molecule that the method binds by under 3kT. They haven't been checked against measurements, and aren't rates of growth or etching.", "tables": [{"of": "From the surface before the step over the saddle.", "rates": [{"celsius": 400, "log10_per_second": {"r²SCAN+rVV10": 5.9, "HSE06-D3(BJ)": 5.6, "rev-vdW-DF2": 7.3, "RPBE": 6.8}, "spread_in_decades": 1.7}, {"celsius": 600, "log10_per_second": {"r²SCAN+rVV10": 7.4, "HSE06-D3(BJ)": 7.2, "rev-vdW-DF2": 8.5, "RPBE": 8.1}, "spread_in_decades": 1.3}, {"celsius": 800, "log10_per_second": {"r²SCAN+rVV10": 8.3, "HSE06-D3(BJ)": 8.2, "rev-vdW-DF2": 9.2, "RPBE": 8.9}, "spread_in_decades": 1.0}, {"celsius": 1000, "log10_per_second": {"r²SCAN+rVV10": 9.0, "HSE06-D3(BJ)": 8.9, "rev-vdW-DF2": 9.8, "RPBE": 9.5}, "spread_in_decades": 0.9}]}, {"of": "Backwards from the path's end over the saddle.", "rates": [{"celsius": 400, "log10_per_second": {"r²SCAN+rVV10": 9.0, "HSE06-D3(BJ)": 8.9, "rev-vdW-DF2": 9.2, "RPBE": 9.7}, "spread_in_decades": 0.3}, {"celsius": 600, "log10_per_second": {"r²SCAN+rVV10": 9.8, "HSE06-D3(BJ)": 9.7, "rev-vdW-DF2": 10.0, "RPBE": 10.3}, "spread_in_decades": 0.3}, {"celsius": 800, "log10_per_second": {"r²SCAN+rVV10": 10.3, "HSE06-D3(BJ)": 10.2, "rev-vdW-DF2": 10.4, "RPBE": 10.7}, "spread_in_decades": 0.2}, {"celsius": 1000, "log10_per_second": {"r²SCAN+rVV10": 10.6, "HSE06-D3(BJ)": 10.6, "rev-vdW-DF2": 10.8, "RPBE": 11.0}, "spread_in_decades": 0.2}]}]}, "notes": ["A separate search over sites and conformers found no product of this equation alone that lies more than 0.05 eV below this path's."], "states": {"about": "All of these are r²SCAN+rVV10's, unless a key names another method. An atom's number is its place in the cell, and a bonded neighbour is any atom within about 1.3 times the sum of the covalent radii, which at a saddle can be a mere contact. Energies count from the surface before the step, with any arriving gas far away. An imaginary wavenumber is from DFT's curvature along a direction that the optimiser's model gave, so its size is a lower limit. Bader's charges are left out where their basins were doubtful, and on a slab with covalent bonds between like atoms, where their signs can mislead. Löwdin's are on another scale, and are too positive by the electrons that their orbitals miss, as their mean shows. A slab's gap and edges are those of the whole thin slab at its k-points, surface states and underside included, so they aren't the material's own. Those points omit Γ, so they can overstate even the slab's gap, and serve only to compare states. The dipole is the whole cell's, and is positive where its positive end is on top.", "in_order": [{"state": "the surface before the step", "is": "a minimum", "energy_eV": 0.0, "lengths_Å": {"Cl147–Ge8": 4.14, "Si145–Cl147": 2.05}, "bonded_neighbours_Å": {"Ge8": "Si20 2.37, Si24 2.37, Ge7 2.51", "Si145": "Cl146 2.05, Cl147 2.05, Ge11 2.34, Ge12 2.34", "Cl147": "Si145 2.05"}, "loewdin_charges_e": {"Ge8": 0.19, "Si145": 0.76, "Cl147": -0.19, "mean of all atoms": 0.04}, "gap_eV": {"r²SCAN+rVV10": 0.84, "HSE06-D3(BJ)": 1.21}, "band_edges_from_the_vacuum_eV": {"r²SCAN+rVV10": {"highest_filled": -5.34, "lowest_empty": -4.5}, "HSE06-D3(BJ)": {"highest_filled": -5.48, "lowest_empty": -4.27}}, "dipole_e_Å": -0.15}, {"state": "the path's start", "is": "a minimum", "energy_eV": 0.0, "lengths_Å": {"Cl147–Ge8": 4.14, "Si145–Cl147": 2.05}}, {"state": "the saddle", "is": "a saddle", "energy_eV": 0.9, "lengths_Å": {"Cl147–Ge8": 2.34, "Si145–Cl147": 2.78}, "angles_deg": {"Si145–Cl147–Ge8": 93}, "imaginary_wavenumber_per_cm": 101, "bonded_neighbours_Å": {"Ge8": "Cl147 2.34, Si24 2.39, Si20 2.43, Ge7 2.53", "Si145": "Cl146 2.06, Ge12 2.33, Ge11 2.48", "Cl147": "Ge8 2.34"}, "loewdin_charges_e": {"Ge8": 0.21, "Si145": 0.54, "Cl147": -0.22, "mean of all atoms": 0.04}, "gap_eV": {"r²SCAN+rVV10": 0.84, "HSE06-D3(BJ)": 1.17}, "dipole_e_Å": -0.22}, {"state": "the path's end", "is": "a minimum", "energy_eV": 0.44, "lengths_Å": {"Cl147–Ge8": 2.21, "Si145–Cl147": 4.39}, "bonded_neighbours_Å": {"Ge8": "Cl147 2.21, Si24 2.39, Si20 2.39, Ge7 2.56", "Si145": "Cl146 2.09, Ge12 2.36, Ge11 2.40", "Cl147": "Ge8 2.21"}, "loewdin_charges_e": {"Ge8": 0.26, "Si145": 0.4, "Cl147": -0.29, "mean of all atoms": 0.04}, "gap_eV": {"r²SCAN+rVV10": 0.62, "HSE06-D3(BJ)": 0.89}, "dipole_e_Å": -0.35}]}, "structures": {"about": "Positions in Å of the reacting groups and the atoms that hold them, with the vacuum along +z. The slab is periodic in its plane, so two bonded atoms may be printed a cell apart. The minima and saddles are r²SCAN+rVV10's.", "the path's start": "Ge7 8.12 3.82 15.42; Ge8 10.51 3.79 14.66; Ge11 8.23 7.69 14.93; Ge12 10.93 7.69 14.99; Si20 11.44 1.79 13.80; Si24 11.45 5.76 13.74; Si145 9.54 7.69 16.87; Cl146 9.64 9.36 18.05; Cl147 9.66 6.01 18.04", "the saddle": "Ge7 8.11 3.89 15.36; Ge8 10.61 3.92 14.93; Ge11 8.38 7.61 14.80; Ge12 11.00 7.68 14.86; Si20 11.44 1.89 13.90; Si24 11.43 5.74 13.60; Si145 9.80 7.07 16.77; Cl146 10.01 8.22 18.47; Cl147 11.19 4.68 17.07", "the path's end": "Ge7 8.23 3.89 15.42; Ge8 10.76 3.81 14.97; Ge11 8.19 7.67 14.82; Ge12 10.97 7.66 14.95; Si20 11.43 1.84 13.80; Si24 11.46 5.71 13.70; Si145 9.52 7.62 16.81; Cl146 9.51 9.53 17.66; Cl147 11.85 3.89 16.89"}, "run_times": ["relaxations with the learned potential PET-MAD and D3(BJ) (147 atoms): 39 s on 8 vCPUs (AMD EPYC).", "r²SCAN+rVV10 relaxation in our DFT code, with the learned potential PET-MAD choosing the steps, 10 runs (147 to 149 atoms): 75 to 688 s each on 16 vCPUs (AMD EPYC, Intel Xeon).", "r²SCAN+rVV10 single point in our DFT code, with a search for lower electronic states, 10 runs (147 atoms): 116 to 392 s each on 16 vCPUs (AMD EPYC, Intel Xeon).", "search for the step's paths with the learned potential PET-MAD and D3(BJ) (147 atoms): 1,482 s on 16 vCPUs (AMD EPYC).", "r²SCAN+rVV10 search for saddles and their ends in our DFT code, with the learned potential PET-MAD choosing the steps (147 atoms): 1,621 s on 16 vCPUs (AMD EPYC).", "rev-vdW-DF2 single point in our DFT code, with a search for lower electronic states (147 atoms): 156 s on 16 vCPUs (AMD EPYC).", "RPBE single point in our DFT code, with a search for lower electronic states (147 atoms): 114 s on 16 vCPUs (AMD EPYC).", "HSE06-D3(BJ) single point in our DFT code, with a search for lower electronic states (147 atoms): 31 s on one H200.", "rev-vdW-DF2 single points on 2 structures in our DFT code, with a search for lower electronic states (147 atoms): 252 s on 16 vCPUs (AMD EPYC).", "RPBE single points on 2 structures in our DFT code, with a search for lower electronic states (147 atoms): 190 s on 16 vCPUs (AMD EPYC).", "HSE06-D3(BJ) single points on 2 structures in our DFT code, with a search for lower electronic states (147 atoms): 43 s on one H200.", "r²SCAN+rVV10 force constants by finite differences in our DFT code, 3 runs (147 atoms): 1,000 to 1,082 s each on 16 vCPUs (AMD EPYC).", "search for the lowest product with the learned potential PET-MAD and D3(BJ) (147 atoms): 401 s on 16 vCPUs (AMD EPYC)."]}